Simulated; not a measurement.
{"property": "binding energies and charge levels of a defect pair", "host": "4H-SiC", "formula": "SiC", "space_group": "P6_3mc", "defect": "C on a site of Si next to Sc on a site of Si", "symbol": "C_Si–Sc_Si", "method": "The defects' values and the gaps are calculated by DFT, and not measured. The main ones are the hybrid HSE06's, with r²SCAN's beside them where those were obtained. The program is the DFT code, a plane-wave PAW code, at 420 eV, with one mean-value k-point in each supercell. In every functional the cell is held at r²SCAN's lattice, and the host's sites and the distances between them are r²SCAN's. At each charge r²SCAN relaxed many starts in the small cell (sites, bonds made or broken, spins and random moves), and the best of those in the main cell. HSE06 then relaxed the best few at the charges that might be stable, with further starts where a carrier might settle on one atom. In the main cell the lowest states' energies add r²SCAN's change from that k-point to a 2×2×2 mesh. Charged cells have Kumagai and Oba's correction (Phys. Rev. B 89, 195205), by our own code, with the static permittivity. Band edges are the perfect crystal's in the same functional, a hybrid's from a coarse mesh plus r²SCAN's change to a fine one, and they aren't shifted to the measured gap. As a check of the size, r²SCAN's lowest structures were relaxed again in the large cell. There is no spin–orbit coupling, dispersion term or vibrational energy. Each run's spin is collinear and fixed. Open shells with no net spin were tried only on dangling bonds in a covalent crystal, or where some moments had turned over by themselves. Holes on separate anions were mostly tried only with parallel spins, so their net spin is undecided.", "known_error": "Against 60 measured levels of pairs, most of them in Si and none a deep one in an oxide, this method's HSE06 missed by 0.09 eV on average and by at most 0.42, so close levels or spins may be in the wrong order, and 14 of the 60 came out metastable or at or beyond a band's edge. Against 18 measured binding energies HSE06 missed by 0.21 eV on average and by at most 0.74, nearly always binding too strongly. Other functionals' values weren't checked against measurements. Levels in wide-gap oxides and nitrides are probably less sure, since they move with the share of exact exchange. The large cell moved about 95% of r²SCAN's levels and bindings by 0.09 eV or less, though it tends to move a layered host's further. Searching 61 defects again, with three times the random moves, found a lower state in HSE06 for 5 of them, by 0.2 to 0.5 eV, and at 7 of 183 stable charges.", "definitions": "The two parts are nearest neighbours of their kinds of site, and an interstitial lies beside its partner or on an atom beside it. A binding energy is the separate parts' energy less the pair's, so it's positive where they attract. At a fixed charge the parts share it in the cheapest way that their counted states allow, which may leave a hole (h⁺) or an electron (e⁻) to the crystal. At a given Fermi level each has its own stable charge, and electrons come and go at that level. A neutral defect is the lowest of its neutral state and its charged ones with their carriers given to the crystal, at the band's edge or self-trapped. Each charge has the lowest sites, shape and spin that were found for it, so a level may join states on unlike sites. Levels are thermodynamic. Stable charges, structures and unlabelled values are HSE06's. A level at or just beyond an edge is of a localised state, and may lie inside the real gap, above all where HSE06's is too narrow. Another functional's values are for the same charges, from its own valence band, and may lie outside its own gap. They're left out where no such state was obtained in it, or its lowest isn't counted. A state isn't counted if a carrier has over 30% of its weight spread on the far half of the atoms, so shallow, hydrogen-like levels are missing, and such a donor or acceptor shows as charged across the gap. Nor is one in which the host breaks down at an extreme charge, by joining its anions with more holes than the parts bring or by further atoms leaving their sites, though most that have a milder charge's shape do count, as do most pairs with v_O at +2. Such states weren't searched in full. A state's energy is its cell's less the perfect cell's, with its electrons exchanged at the valence band's top and no reservoir for its atoms. Its nearest atoms are in Å from its middle. An atom's moment is the spin in its share of the cell, which can be a neighbour's dangling bond's. A small v is a vacancy.", "notes_with_values_in_HSE06_unless_they_name_another_method": ["Some of these results are doubtful; see the notes after them."], "band_gap_eV": {"HSE06": 3.14, "r2SCAN": 2.6}, "binding_energies": {"at_fixed_charge": [{"reaction": "C_Si(0) + Sc_Si(0) + h⁺ → C_Si–Sc_Si(+1)", "binding_eV": {"HSE06": 0.95}}, {"reaction": "C_Si(0) + Sc_Si(0) → C_Si–Sc_Si(0)", "binding_eV": {"HSE06": 0.73, "r2SCAN": 0.73, "r2SCAN_in_the_large_cell": 0.76}}, {"reaction": "C_Si(0) + Sc_Si(-1) → C_Si–Sc_Si(-1)", "binding_eV": {"HSE06": 0.08, "r2SCAN": 0.08, "r2SCAN_in_the_large_cell": 0.06}}], "by_fermi_level_in_HSE06": [{"fermi_level": "the valence band's top", "reaction": "C_Si(0) + Sc_Si(0) → C_Si–Sc_Si(+1) + e⁻", "binding_eV": {"HSE06": 0.95}}, {"fermi_level": "mid-gap", "reaction": "C_Si(0) + Sc_Si(-1) → C_Si–Sc_Si(-1)", "binding_eV": {"HSE06": 0.08}}, {"fermi_level": "the conduction band's bottom", "reaction": "C_Si(0) + Sc_Si(-1) → C_Si–Sc_Si(-1)", "binding_eV": {"HSE06": 0.08}}], "between_neutral_defects_in_HSE06": {"binding_eV": {"HSE06": 0.73}, "with_their_carriers_in_the_crystal": []}}, "stable_charges_in_HSE06": [1, 0, -1], "charge_transition_levels": [{"transition": "(+1/0)", "above_valence_band_eV": {"HSE06": 0.22, "r2SCAN": -0.21}, "below_conduction_band_in_HSE06_eV": 2.92}, {"transition": "(0/-1)", "above_valence_band_eV": {"HSE06": 1.12, "r2SCAN": 0.88, "r2SCAN_in_the_large_cell": 0.9}, "below_conduction_band_in_HSE06_eV": 2.02}], "parts_alone": {"C_Si": {"stable_charges_in_HSE06": [0], "charge_transition_levels": []}, "Sc_Si": {"stable_charges_in_HSE06": [0, -1], "charge_transition_levels": [{"transition": "(0/-1)", "above_valence_band_eV": {"HSE06": 0.47, "r2SCAN": 0.23, "r2SCAN_in_the_large_cell": 0.2}, "below_conduction_band_in_HSE06_eV": 2.67}], "levels_at_or_just_beyond_an_edge_in_HSE06": [{"transition": "(+1/0)", "above_valence_band_eV": {"HSE06": -0.04, "r2SCAN": -0.22}, "below_conduction_band_in_HSE06_eV": 3.18}]}}, "states": [{"method": "HSE06, with r²SCAN's change to the finer mesh in its energy", "charge": 3, "stable_for_fermi_levels_eV": null, "net_spin_μB": 0, "structure": "One C lies 0.50 Å from a 4-fold site of Si, with 3 C at 1.46 to 1.54 Å. One Sc lies on a 4-fold site of Si, with 5 C at 2.12 to 2.80 Å. Those two atoms are 3.21 Å apart.", "energy_eV": {"HSE06": -1106.269}, "of_which_Kumagai_Oba_correction_eV": 1.225}, {"method": "HSE06, with r²SCAN's change to the finer mesh in its energy", "charge": 2, "stable_for_fermi_levels_eV": null, "net_spin_μB": 1, "structure": "One C lies on a 4-fold site of Si, with 4 C at 1.56 to 1.61 Å and 1 Sc at 2.90 Å. One Sc lies 0.33 Å from a 4-fold site of Si, with 6 C at 2.10 to 2.90 Å. Those two atoms are 2.90 Å apart. Of the host's other atoms, these have drawn together: C–C from 3.08 to 1.59 Å. Of the host's other atoms, these have drawn apart: C–Si from 1.88 to 2.86 Å. Its largest moments, in μB, are 0.50 on C and 0.11 on Sc.", "energy_eV": {"HSE06": -1108.143}, "of_which_Kumagai_Oba_correction_eV": 0.566}, {"method": "HSE06, with r²SCAN's change to the finer mesh in its energy", "charge": 1, "stable_for_fermi_levels_eV": [0.0, 0.22], "net_spin_μB": 0, "structure": "One C lies on a 4-fold site of Si, with 4 C at 1.57 to 1.61 Å and 1 Sc at 2.89 Å. One Sc lies 0.30 Å from a 4-fold site of Si, with 6 C at 2.10 to 2.89 Å. Those two atoms are 2.89 Å apart. Of the host's other atoms, these have drawn together: C–C from 3.08 to 1.59 Å. Of the host's other atoms, these have drawn apart: C–Si from 1.88 to 2.84 Å.", "energy_eV": {"HSE06": -1108.384}, "of_which_Kumagai_Oba_correction_eV": 0.19, "nearest_atoms": ["C 0.62 1.30 0.13", "Sc -0.62 -1.30 -0.13", "C 1.98 1.45 -0.64", "C 1.21 0.06 -0.66", "C 0.69 1.24 1.74", "C -0.68 2.02 -0.50", "C -2.49 -0.48 -0.62", "C -0.82 -3.36 -0.63", "C -0.81 -1.44 2.02"], "next_state_found": {"method": "HSE06, with r²SCAN's change to the finer mesh in its energy", "higher_by_eV": {"HSE06": 0.22}, "net_spin_μB": 0, "structure": "One C lies 0.59 Å from a 4-fold site of Si, with 3 C at 1.41 to 1.55 Å. One Sc lies on a 4-fold site of Si, with 4 C at 2.10 to 2.23 Å. Those two atoms are 3.16 Å apart."}}, {"method": "HSE06, with r²SCAN's change to the finer mesh in its energy", "charge": 0, "stable_for_fermi_levels_eV": [0.22, 1.12], "net_spin_μB": 1, "structure": "One C lies 0.61 Å from a 4-fold site of Si, with 3 C at 1.41 to 1.55 Å. One Sc lies on a 4-fold site of Si, with 4 C at 2.10 to 2.23 Å. Those two atoms are 3.12 Å apart. Its largest moments, in μB, are 0.69 on C.", "energy_eV": {"HSE06": -1108.165}, "of_which_Kumagai_Oba_correction_eV": 0, "nearest_atoms": ["C 0.96 0.56 -1.09", "Sc -0.96 -0.56 1.09", "C 0.84 0.49 0.31", "C 1.89 -0.47 -1.79", "C 0.54 1.88 -1.79", "C -2.79 0.35 0.61", "C -1.09 -2.60 0.61", "C -1.09 -0.62 3.27", "Si 2.04 2.95 -1.21", "Si 3.57 0.30 -1.21", "C -1.31 -0.75 -1.88"], "next_state_found": {"method": "HSE06, with r²SCAN's change to the finer mesh in its energy", "higher_by_eV": {"HSE06": 0.26}, "net_spin_μB": 1, "structure": "One Sc lies on a 4-fold site of Si, with 5 C at 2.09 to 2.91 Å. One C lies on a 4-fold site of Si, with 4 C at 1.57 to 1.67 Å. Those two atoms are 3.08 Å apart. Its largest moments, in μB, are 0.62 on C and 0.10 on Sc."}}, {"method": "HSE06, with r²SCAN's change to the finer mesh in its energy", "charge": -1, "stable_for_fermi_levels_eV": [1.12, 3.14], "net_spin_μB": 0, "structure": "One Sc lies on a 4-fold site of Si, with 4 C at 2.10 to 2.15 Å. One C lies on a 4-fold site of Si, with 4 C at 1.60 to 1.69 Å. Those two atoms are 3.10 Å apart.", "energy_eV": {"HSE06": -1107.042}, "of_which_Kumagai_Oba_correction_eV": 0.153, "nearest_atoms": ["Sc -1.55 -0.01 -0.04", "C 1.55 0.01 0.04", "C 0.34 0.86 -0.57", "C 2.91 0.75 -0.49", "C 1.50 -1.59 -0.50", "C 1.50 -0.02 1.73", "C -1.61 -2.02 -0.63", "C -3.33 0.97 -0.64", "C -1.60 -0.02 2.10"], "next_state_found": {"method": "HSE06, with r²SCAN's change to the finer mesh in its energy", "higher_by_eV": {"HSE06": 0.27}, "net_spin_μB": 0, "structure": "One C lies 0.51 Å from a 4-fold site of Si, with 3 C at 1.44 to 1.57 Å. One Sc lies 0.38 Å from a 4-fold site of Si, with 5 C at 2.10 to 2.74 Å. Those two atoms are 2.95 Å apart."}}, {"method": "HSE06, with r²SCAN's change to the finer mesh in its energy", "charge": -2, "stable_for_fermi_levels_eV": null, "net_spin_μB": 1, "structure": "One C lies 0.70 Å from a 4-fold site of Si, with 3 C at 1.48 to 1.56 Å. One Sc lies 0.38 Å from a 4-fold site of Si, with 5 C at 2.10 to 2.75 Å. Those two atoms are 3.09 Å apart. Its largest moments, in μB, are 0.43 on C.", "energy_eV": {"HSE06": -1103.433}, "of_which_Kumagai_Oba_correction_eV": 0.622}, {"method": "HSE06, with r²SCAN's change to the finer mesh in its energy", "charge": -3, "stable_for_fermi_levels_eV": null, "net_spin_μB": 0, "structure": "One C lies 0.96 Å from a 4-fold site of Si, with 3 C at 1.52 to 1.60 Å. One Sc lies 0.37 Å from a 4-fold site of Si, with 5 C at 2.11 to 2.75 Å. Those two atoms are 3.26 Å apart.", "energy_eV": {"HSE06": -1099.658}, "of_which_Kumagai_Oba_correction_eV": 1.399}], "search": {"charges_tried": [-3, -2, -1, 0, 1, 2, 3], "r2SCAN_relaxations_in_the_small_cell": 395, "r2SCAN_relaxations_in_the_main_cell": 39, "HSE06_relaxations": 20}, "host_crystal": {"lattice": "relaxed in r²SCAN", "primitive_cell_Å": ["3.0775 0.0000 0.0000", "-1.5388 2.6652 0.0000", "0.0000 0.0000 10.0765"], "atoms_Å": ["Si 0.0000 0.0000 10.0762", "Si 0.0000 0.0000 5.0380", "Si 0.0000 1.7768 2.5194", "Si 1.5388 0.8884 7.5577", "C 0.0000 0.0000 1.8885", "C 0.0000 0.0000 6.9268", "C 0.0000 1.7768 4.4143", "C 1.5388 0.8884 9.4526"], "static_permittivity_in_r2SCAN_xx_yy_zz": [9.7, 9.7, 10.4], "supercells": {"small": {"atoms": 96, "nearest_image_Å": 10.7}, "main": {"atoms": 160, "nearest_image_Å": 12.3, "matrix": [[0, 4, 0], [2, -1, -1], [-5, -2, 0]], "k_point": [0.188, 0.145, 0.25]}, "large": {"atoms": 320, "nearest_image_Å": 15.9}}}, "notes_on_the_results": {"notes_with_values_in_HSE06_unless_they_name_another_method": ["Sc_Si(+1) has another spin within 0.1 eV, so its spin is undecided."]}, "run_times": ["search of many r²SCAN relaxations, four at a time, in the small cell, 10 runs (96 atoms): 522 to 1,241 s each on 16 vCPUs (AMD EPYC, Intel Xeon).", "r²SCAN relaxation, in the main cell, 40 runs: 28 to 120 s each on 8 vCPUs (AMD EPYC, Intel Xeon).", "HSE06 band edges, in the primitive cell (8 atoms): 8 s on 32 vCPUs (AMD EPYC).", "r²SCAN band edges, in the primitive cell, 2 runs (8 atoms): 6 to 10 s each on 32 vCPUs (AMD EPYC).", "HSE06 relaxation, in the main cell, 21 runs: 5 to 12 s each on one H100.", "r²SCAN single point, in the main cell on 2×2×2 k-points, 27 runs: 31 to 86 s each on 16 vCPUs (AMD EPYC).", "r²SCAN single point, in the main cell, 12 runs: 18 to 66 s each on 8 vCPUs (AMD EPYC, Intel Xeon).", "r²SCAN relaxation, in the large cell: 31 s on 32 vCPUs (AMD EPYC).", "r²SCAN relaxation, in the large cell, 3 runs: 5 to 8 s each on one H100."]}